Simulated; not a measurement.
{"formula": "HfFe6P4", "space_group": "P-6m2", "property": "relaxed structure and formation energy", "method": {"name": "r²SCAN", "program": "dft", "known_error": "On magnetic metals in our tests, it missed measured formation enthalpies by 0.08 eV per atom and volumes by 2% on average. Its competing phases and elements may have used any of our builds. Put on one zero, their energies agreed within 0.13 meV per atom in nine of ten, but about one magnetic run in fifty ended in another state."}, "notes": ["A learned potential took the relaxation's first steps, and DFT finished it. No distortion of lower symmetry was looked for, except any that an order of spins or orbitals brings, so the crystal may be unstable against one.", "The values with spin–orbit coupling rest on a further run, with no atom moved and the spins started along c. All the others leave it out.", "The hull is built from a list of measured and predicted phases of these elements, in the same method. Most of those were relaxed by a learned potential and then loosely by DFT, which in a few left the potential's cell as it was.", "In our tests the cohesive energies of 22 transition metals missed by 0.4 eV per atom on average, and a compound carries its elements' errors in proportion.", "The states at the Fermi level are averaged over about 0.1 eV.", "A label such as Fe1 counts that element's sites, in the structure's order.", "The formation energy is relative to hcp Hf, ferromagnetic bcc Fe and black P (measured enthalpies usually start from red P or else from white P, which lies higher).", "Our list of phases has no other structure of this formula, so none was compared.", "r²SCAN puts the magnetic metals Cr, Fe and Co too low in energy beside many of their compounds, so one that has been made can seem unstable, most of all where that element is among its competing phases. In our tests, the formation energies of CoSb, Co₂P, Zr₂Co, HfCo₂, FeGe, FeSi and Cr₃Si lay about 0.1 to 0.2 eV per atom above measured ones, but those of Pt's alloys with Cr or Fe (CrPt₃, FePt, FePt₃ and Fe₃Pt) lay about as far below.", "r²SCAN can give a metal moments that are too large, or that the real one lacks, and can choose the wrong order."], "caution": "Some of these results are doubtful; see the notes after them.", "structure": {"cell": {"a": 6.523, "c": 3.523}, "sites": [["Hf", "1a", 0, 0, 0], ["Fe", "3j", 0.5403, 0.4597, 0], ["Fe", "3k", 0.2016, 0.7984, 0.5], ["P", "1c", "1/3", "2/3", 0], ["P", "3k", 0.8177, 0.1823, 0.5]], "relaxed_in": "r²SCAN", "before_relaxation": {"source": "a calculated one, made by putting other elements into a structure from the Materials Project or the Crystallography Open Database and relaxing it with the learned potential PET-OMat", "space_group": "P-6m2", "cell": {"a": 6.473, "c": 3.473}, "sites": [["Hf", "1a", 0, 0, 0], ["Fe", "3j", 0.5357, 0.4643, 0], ["Fe", "3k", 0.201, 0.799, 0.5], ["P", "1c", "1/3", "2/3", 0], ["P", "3k", 0.8105, 0.1895, 0.5]]}}, "values": {"formation_energy_eV_per_atom": -0.51, "energy_above_hull_meV_per_atom": 40, "cohesive_energy_eV_per_atom": 4.86, "band_gap_eV": 0.0, "states_at_fermi_level_per_eV_per_atom": 0.18, "unenhanced_sommerfeld_coefficient_mJ_per_K2_per_mol_of_atoms": 0.44, "density_g_per_cm3": 8.15, "volume_Å3_per_atom": 11.8, "magnetic_order": "antiferromagnetic", "kind_of_order_is_decided_in_this_method": true, "net_moment_μB_per_formula_unit": 0.0, "formation_energy_with_spin_orbit_eV_per_atom": -0.51, "band_gap_with_spin_orbit_eV": 0.0, "states_at_fermi_level_with_spin_orbit_per_eV_per_atom": 0.19, "dimensions_of_bonding": 3, "is_polar": false, "nearest_neighbours_Å": {"Fe–P": 2.18, "Hf–P": 2.71}, "neighbours": {"Hf": "6 P at 2.71 Å, 12 Fe (6 at 2.88 and 6 at 3.29 Å) and 2 Hf at 3.52 Å [HfP₆ trigonal prism]", "Fe1": "5 P (1 at 2.34 and 4 at 2.37 Å), 6 Fe (2 at 2.47 and 4 at 2.70 Å) and 2 Hf at 3.29 Å", "Fe2": "4 P (2 at 2.18 and 2 at 2.31 Å), 6 Fe (2 at 2.58 and 4 at 2.70 Å) and 2 Hf at 2.88 Å [FeP₄ tetrahedron, angles 100 to 112°]", "P1": "9 Fe (6 at 2.31 and 3 at 2.34 Å)", "P2": "6 Fe (2 at 2.18 and 4 at 2.37 Å) and 2 Hf at 2.71 Å"}, "lowest_mixture_of_other_formulas": [{"formula": "HfFe5P3", "space_group": "P2_1/m", "share_of_atoms": 0.818, "formation_energy_eV_per_atom": -0.572, "structure_is_by_analogy": true}, {"formula": "FeP", "space_group": "Pnma", "share_of_atoms": 0.182, "formation_energy_eV_per_atom": -0.45, "structure_is_from": "the Materials Project"}], "energy_above_that_mixture_meV_per_atom": 40}, "notes_on_the_results": {"notes": ["Through its 6 P, Hf shares faces with 2 Hf, edges with 12 Fe, and corners with 12 Fe. Through its 5 P, Fe1 shares edges with 2 Hf and 8 Fe, and corners with 4 Hf and 12 Fe (Fe–P–Fe 120 to 131°). Through its 4 P, Fe2 shares edges with 2 Hf and 6 Fe, and corners with 14 Fe (Fe–P–Fe 100 to 142°).", "The relaxed crystal is itself among the listed phases, one built by analogy with a form of LiFe₆P₄.", "In its magnetic order, a distortion shifts atoms by up to 0.03 Å, which is averaged out in the structure that is given.", "It has no gap, as the valence and conduction bands overlap, by at least 0.22 eV.", "With spin–orbit coupling it has no gap, as the valence and conduction bands overlap by at least 0.22 eV. Without it there is none, as they overlap by at least 0.22 eV. The two overlaps come from different k-points, so a change in them needn't all be the coupling's."]}, "run_times": {"relaxation_and_ground_state": ["r²SCAN single point (11 atoms, 112 k-points, spin-polarised): 3.1 min on 4 vCPUs (AMD EPYC).", "r²SCAN single point, 2 runs (11 atoms, 360 k-points, spin-polarised, light settings): 3.0 to 4.5 min each on 16 vCPUs (AMD EPYC).", "r²SCAN relaxation, 9 runs: from 13 s (11 atoms, 396 k-points, 6 steps) to 1.9 min (22 atoms, 162 k-points, spin-polarised, 10 steps) on 16 vCPUs (AMD EPYC), summing to 6.4 min.", "r²SCAN single point, 12 runs (11 atoms, light settings): from 14 s (360 k-points) to 2.1 min (360 k-points, spin-polarised) on 4 vCPUs (AMD EPYC), summing to 8.7 min.", "r²SCAN single point, 18 runs (spin-polarised): from 16 s (22 atoms, 135 k-points, light settings) to 2.7 min (22 atoms, 512 k-points) on 16 vCPUs (AMD EPYC), summing to 14 min.", "r²SCAN single point, with its SCF unconverged (11 atoms, 360 k-points, spin-polarised, light settings): 14 min on 4 vCPUs (AMD EPYC).", "r²SCAN single point with band energies, 2 runs (22 atoms, 448 k-points, spin-polarised): 38 s (bands at 16 k-points) and 80 s (bands at 126 k-points) on 16 vCPUs (AMD EPYC).", "r²SCAN single point with density of states (22 atoms, 100 k-points, 800-point k-mesh for the density of states, spin-polarised): 41 s on 16 vCPUs (AMD EPYC).", "r²SCAN+SOC single point with density of states (22 atoms, 100 k-points, 800-point k-mesh for the density of states): 91 s on 16 vCPUs (AMD EPYC).", "r²SCAN+SOC single point with band energies (22 atoms, 100 k-points, bands at 12 k-points): 53 s on 16 vCPUs (AMD EPYC).", "Together these used 10 vCPU-hours."]}}